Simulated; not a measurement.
{"formula": "Ba2Ca(BO3)2", "space_group": "C2/m", "property": "lattice thermal conductivity", "of": {"temperature_K": 600}, "method": {"name": "the phonons' Boltzmann equation with three-phonon, four-phonon and isotope scattering, and wave-like tunnelling between branches, on forces from r²SCAN", "program": "The DFT code, phono3py 4.13 and FourPhonon 1.3, with our own scripts for the force constants", "known_error": "In our test of r²SCAN near 300 K on 7 crystals with such strongly damped phonons, it was typically a factor of 1.4 from the measured value, and mostly too low."}, "notes": ["The conductivity is a mean over directions, for the perfect lattice as it is at 0 K, whether or not that survives to this temperature.", "The force constants were fitted to the forces in 128 randomly displaced supercells, with Born charges found by perturbation theory with r²SCAN.", "The strongest bonds set the cubic forces' share, which says little of a loosely held atom.", "The carriers' medians are weighted by the heat that each mode carries, and that of the free path needn't be the product of the other two. These medians follow whichever modes still carry the heat, so more scattering can raise them.", "Branches are counted from the lowest at each wavevector.", "The phonons' mesh has 810 wavevectors, and a listed mode's share of the heat is that of all its equivalent wavevectors together. The modes nearest Γ also stand for the longer waves that the mesh misses, so their shares, and those of the lowest frequencies, depend on the mesh. The four-phonon rates are sampled at random, so the lifetime and share of a mode that is scattered mostly that way can be far off.", "Tunnelling between branches is in the conductivity, and is left out of the shares of the heat and of the medians.", "The grains' walls are taken to scatter every phonon. The values by axis within one grain have the bulk crystal's tunnelling.", "An element's sites are numbered in the order in which the structure lists them.", "Wavevectors q are in the reciprocal axes of the conventional cell.", "The remaining notes are on the crystal's structure and ground state.", "The gap in r²SCAN is typically 20 to 30% too narrow, by our tests."], "caution": "Some of these results are doubtful; see the notes after them.", "structure": {"cell": {"a": 9.674, "b": 5.446, "c": 6.64, "beta": 119.52}, "sites": [["Ba", "4i", 0.2115, 0, 0.6843], ["Ca", "2a", 0, 0, 0], ["B", "4i", 0.4371, 0, 0.2449], ["O", "4i", 0.2771, 0, 0.1763], ["O", "8j", 0.0176, 0.2805, 0.2733]], "relaxed_in": "r²SCAN", "starting_structure": "a measured one from the Crystallography Open Database"}, "values": {"conductivity_W_per_m_K": 1.4, "conductivity_by_axis_W_per_m_K": {"a": 1.7, "b": 1.4, "c": 1.1}, "principal_conductivities_W_per_m_K": [1.1, 1.4, 1.8], "isotopically_pure_conductivity_W_per_m_K": 1.4, "conductivity_in_100_nm_grains_W_per_m_K": 1.3, "conductivity_by_axis_within_one_100_nm_grain_W_per_m_K": {"a": 1.6, "b": 1.3, "c": 1.0}, "frequency_below_which_heat_is_carried_in_100_nm_grains_cm-1": {"50%": 63, "90%": 278}, "percent_of_heat_by_the_lowest_three_branches_in_100_nm_grains": 58, "lattice_thermal_diffusivity_mm2_per_s": 0.55, "isochoric_heat_capacity_MJ_per_m3_K": 2.62, "heat_carriers": {"median_free_path_nm": 5.8, "median_speed_km_per_s": 2.5, "median_lifetime_ps": 2.1, "percent_of_heat_capacity_that_carries_half_the_heat": 0.9}, "frequency_below_which_heat_is_carried_cm-1": {"50%": 54, "90%": 262}, "percent_of_heat_by_frequency_cm-1": {"0 to 50": 44, "50 to 100": 25, "100 to 150": 8, "150 to 200": 5, "200 to 250": 6, "250 to 300": 4, "300 to 350": 2, "350 to 400": 2, "over 400": 4}, "percent_of_heat_by_branch": {"1": 22, "2": 21, "3": 20, "4": 4, "5": 4, "6": 4, "7 to 33": 24}, "modes_that_carry_the_most_heat": [{"branch": 2, "at": "q = (0, 0, 1/9)", "equivalent_wavevectors": 2, "frequency_cm-1": 17, "speed_km_per_s": 3.1, "lifetime_ps": 50, "percent_of_heat": 5.3}, {"branch": 3, "at": "q = (0, 1/9, 0)", "equivalent_wavevectors": 2, "frequency_cm-1": 44, "speed_km_per_s": 6.1, "lifetime_ps": 6.7, "percent_of_heat": 3.1}, {"branch": 3, "at": "q = (0, 0, 1/9)", "equivalent_wavevectors": 2, "frequency_cm-1": 28, "speed_km_per_s": 4.3, "lifetime_ps": 15, "percent_of_heat": 3.0}, {"branch": 3, "at": "q = (0, 1/9, 1/9)", "equivalent_wavevectors": 4, "frequency_cm-1": 49, "speed_km_per_s": 5.5, "lifetime_ps": 4.9, "percent_of_heat": 3.0}, {"branch": 3, "at": "q = (1/5, 0, −1/9)", "equivalent_wavevectors": 2, "frequency_cm-1": 44, "speed_km_per_s": 6.2, "lifetime_ps": 5.1, "percent_of_heat": 2.4}, {"branch": 1, "at": "q = (0, 0, 1/9)", "equivalent_wavevectors": 2, "frequency_cm-1": 13, "speed_km_per_s": 2.2, "lifetime_ps": 36, "percent_of_heat": 1.9}, {"branch": 3, "at": "q = (1/5, 0, 0)", "equivalent_wavevectors": 2, "frequency_cm-1": 52, "speed_km_per_s": 6.3, "lifetime_ps": 3.8, "percent_of_heat": 1.9}, {"branch": 2, "at": "q = (1/5, 1/9, 0)", "equivalent_wavevectors": 4, "frequency_cm-1": 40, "speed_km_per_s": 3.6, "lifetime_ps": 5.8, "percent_of_heat": 1.5}], "heat_capacity_weighted_anharmonic_linewidth_percent_of_frequency": 6.8, "cubic_forces_at_classical_thermal_displacements_percent_of_harmonic": 20, "four_phonon_percent_of_heat_carrying_phonons_scattering": 23, "tunnelling_percent_of_conductivity": 29}, "ground_state": {"method": "r²SCAN", "program": "dft", "energy_above_hull_meV_per_atom": 0, "magnetic_order": "none"}, "notes_on_the_results": {"notes": ["The direction of the lowest principal value lies 11° from c.", "The conductivity would be 27% higher without four-phonon scattering, and unchanged in the relaxation-time approximation.", "Our own correction for the longest sound waves, which phono3py's mesh samples poorly, gives 9% of the conductivity.", "Tunnelling isn't calculated again for the mean values without four-phonon scattering, with one isotope of each element and in grains, but is held at 0.41 W/(m K).", "By the fitted force constants, the lowest optical mode at Γ is 78 cm⁻¹, moving the atoms mostly along c, with 82% of its kinetic energy on Ba and 16% on O (12% on O1); and the lowest mode of the waves that double the cell, at q = (0, 0, 1/2), is 46 cm⁻¹, with 58% of its kinetic energy on Ba and 28% on O (15% on O1 and 13% on O2).", "At 600 K its phonons are strongly damped. Heat then also shifts their frequencies, which is left out, and can change the value by a third or more.", "A separate calculation of its harmonic spectrum, by frozen waves, found no imaginary mode at its own wavevectors."]}, "run_times": {"this_property": ["Drawing of randomly displaced supercells: 2 s on 4 vCPUs (AMD EPYC).", "r²SCAN single point, 108 runs: from 9 s (33 atoms, 2×2×2 k-mesh) to 25 s (55 atoms, 6 k-points) on 4 vCPUs (AMD EPYC), summing to 31 min.", "r²SCAN single point, 24 runs (55 atoms): from 7 s (2×2×2 k-mesh) to 14 s (12 k-points) on 16 vCPUs (AMD EPYC), summing to 4.2 min.", "r²SCAN DFPT permittivity and Born charges with their ground state (11 atoms, 60 k-points, further k-points of its own for the field's response): 9 s on 16 vCPUs (AMD EPYC).", "phono3py and FourPhonon, phonon Boltzmann transport with three-phonon scattering and randomly sampled four-phonon processes, after a fit of force constants to given forces (11 atoms, 810 three-phonon q-points): 6.1 min on 16 vCPUs (AMD EPYC).", "Together these used 4.9 vCPU-hours."]}}